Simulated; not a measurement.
{"formula": "Sr3LaNb3O12", "space_group": "R3", "property": "elastic stiffness", "method": {"name": "r²SCAN, from the stresses under strains of about 1% with the atoms relaxed, at 0 K", "program": "dft", "known_error": "In our tests of r²SCAN on semiconductors and insulators without moments, the bulk modulus was typically 6% from the measured one (167 crystals), and the shear modulus 4%, mostly too high (57)."}, "notes": ["The constants are the independent ones, in Voigt's notation, with x along a and y in the plane of a and b.", "The first three moduli are a polycrystal's, as Hill's means of Reuss's and Voigt's bounds, and they give the sound speeds and the Debye temperature. The hydrostatic bulk modulus is a single crystal's, in the limit of zero pressure. The minimum conductivity is Cahill's estimate of what vibrations alone would carry in the same solid fully disordered, at high temperature, and isn't the crystal's.", "An elastically stable crystal can still have unstable vibrations.", "The remaining notes are on the crystal's structure and ground state.", "In a wide-gap oxide of Ti, V, Nb, Ta, Mo or W, the gap in r²SCAN is typically 0 to 15% below the measured edge of absorption, by our tests."], "values": {"bulk_modulus_GPa": 128, "shear_modulus_GPa": 62.7, "young_modulus_GPa": 162, "poisson_ratio": 0.29, "elastically_stable": true, "elastic_constants_GPa": {"C11": 254, "C12": 109, "C13": 74.1, "C33": 170, "C44": 58.3, "C14": 18.5, "C15": -6.9}, "density_g_per_cm3": 5.71, "hydrostatic_bulk_modulus_GPa": 125, "bulk_modulus_bounds_GPa": [125, 132], "shear_modulus_bounds_GPa": [59.6, 65.8], "universal_anisotropy_index": 0.58, "bulk_over_shear_modulus": 2.05, "young_moduli_along_x_y_z_GPa": [183, 183, 139], "linear_compressibilities_along_x_y_z_per_TPa": [1.89, 1.89, 4.24], "longitudinal_sound_speed_km_per_s": 6.09, "transverse_sound_speed_km_per_s": 3.31, "mean_sound_speed_km_per_s": 3.7, "debye_temperature_K": 464, "minimum_lattice_thermal_conductivity_W_per_m_K": 1.3}, "structure": {"cell": {"a": 5.673, "c": 27.304}, "sites": [["Sr", "3a", 0, 0, 0], ["Sr", "3a", 0, 0, 0.145], ["Sr", "3a", 0, 0, 0.4266], ["La", "3a", 0, 0, 0.5721], ["Nb", "3a", 0, 0, 0.287], ["Nb", "3a", 0, 0, 0.7101], ["Nb", "3a", 0, 0, 0.8619], ["O", "9b", 0.0002, 0.4361, 0.5783], ["O", "9b", 0.0019, 0.4358, 0.4064], ["O", "9b", 0.0042, 0.5666, 0.1663], ["O", "9b", 0.1161, 0.7796, 0.3236]], "relaxed_in": "r²SCAN", "starting_structure": "a calculated one from the Materials Project"}, "ground_state": {"method": "r²SCAN", "program": "dft", "energy_above_hull_meV_per_atom": 5, "magnetic_order": "none"}, "run_times": {"this_property": ["r²SCAN relaxation in a fixed cell for the elastic constants, 4 runs (19 atoms, 81 k-points): from 1.7 min to 4.1 min (both of those: 7 steps) on 4 vCPUs (Intel Xeon), summing to 9.2 min.", "r²SCAN relaxation in a fixed cell for the elastic constants (19 atoms, 81 k-points, 4 steps): 9 s on 16 vCPUs (AMD EPYC).", "Together these used 39 vCPU-minutes."]}}